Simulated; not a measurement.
{"formula": "LuBi3O6", "space_group": "R-3", "property": "point defect", "of": {"defect": "Co on Lu's site", "site": ["Lu", "3a", 0, 0, 0]}, "method": {"name": "r²SCAN supercell at one k-point, searched from several starting structures in PBEsol, corrected for its size, and set against HSE06's band edges", "program": "VASP 6.6.1, with our DFT code for the band edges and the permittivity, and pydefect 0.10.1 for the correction", "known_error": "Twenty-nine levels of Ti to Cu, nearly all in tetrahedral semiconductors, were 0.2 eV from measured ones on average, but both in gaps of over 3.5 eV were 0.8 too high; formation energies were 0.5 eV off for Schottky and Frenkel pairs, nearly all in halides, and a like calculation of neutral oxygen vacancies was 0.8 eV off."}, "notes": ["The remaining notes are on the crystal's structure and ground state.", "With spin–orbit coupling a gap in r²SCAN is usually too narrow, so it needn't be nearer the real one than the gap without."], "caution": "Some of these results are doubtful; see the notes after them.", "structure": {"cell": {"a": 10.336, "c": 10.951}, "sites": [["Lu", "3a", 0, 0, 0], ["Lu", "3b", 0, 0, 0.5], ["Bi", "18f", 0.0494, 0.257, 0.2058], ["O", "18f", 0.021, 0.1737, 0.869], ["O", "18f", 0.0526, 0.202, 0.3921]], "relaxed_in": "r²SCAN", "starting_structure": "a calculated one from the Materials Project"}, "values": {"host_band_gap_eV": 3.45, "stable_charges": [2, 1, 0, -1, -2], "further_charges_may_be_stable": true, "transition_levels": [{"charges": "+2/+1", "above_valence_band_eV": 0.52, "below_conduction_band_eV": 2.94}, {"charges": "+1/0", "above_valence_band_eV": 0.84, "below_conduction_band_eV": 2.62}, {"charges": "0/-1", "above_valence_band_eV": 1.73, "below_conduction_band_eV": 1.73}, {"charges": "-1/-2", "above_valence_band_eV": 3.15, "below_conduction_band_eV": 0.3}], "formation_energy_with_fermi_level_at_valence_band_top_eV": {"+2": -1.65, "+1": -1.13, "0": -0.29, "-1": 1.43, "-2": 4.59}, "formation_energy_with_fermi_level_in_mid_gap_eV": -0.3, "growth_for_these_energies": {"favours_the_defect": "most", "chemical_potentials_from_elements_at_0_K_eV": {"Co": -1.72, "Lu": -8.0}, "in_equilibrium_with": ["the phases into which the crystal would decompose, in its place", "O₂ gas at 1000 K and 1 bar", "solid Lu₂O₃ from the Materials Project", "solid Co₃O₄ from the Materials Project"]}, "unpaired_electrons": {"+2": 2, "+1": 1, "0": 0, "-1": 3, "-2": 2}, "capture_of_a_carrier": {"charge_before": 1, "captures": "electron", "zero_phonon_line_eV": 2.62, "relaxation_energy_eV": 0.54, "mean_phonon_energy_meV": 50, "huang_rhys_factor": 10.9, "classical_barrier_to_nonradiative_capture_eV": 1.99, "emission_peak_if_radiative_eV": 2.08, "emission_width_at_300_K_eV": 0.45}}, "ground_state": {"method": "r²SCAN", "program": "our DFT code", "energy_above_hull_meV_per_atom": 67, "magnetic_order": "none"}, "notes_on_the_results": {"notes": ["Its formation energy is below zero at every Fermi level, so either the crystal takes up this defect in bulk, or a competing phase that would limit it isn't listed.", "Charges from +4 to −2 were calculated, in a supercell of 60 atoms whose images lie 10.3 Å apart. There, at one mean-value k-point, away from Γ, VASP relaxed 36 defect structures with PBEsol, and then, with r²SCAN, the best at each charge that the defect held. A relaxation stops, often at its first step in the second functional, once it is predicted to gain under 4 meV more in the first or 8 meV in the second, and that gain is counted. One that runs out of steps may have up to 50 meV left. The size correction (after Kumagai and Oba) uses a static permittivity of 19 to 41 by axis. Of two sites it is on the one that is lowest at a charge of 0, by 1.74 eV in PBEsol. Its other charges were started only there, and on another site its levels may differ.", "Aligned by the mean electrostatic potential, HSE06's valence-band top lies 0.50 eV below r²SCAN's, and its conduction-band bottom 0.21 eV above r²SCAN's, whose gap is 2.75 eV with the supercell's settings. These values leave out spin–orbit coupling, which narrows the ground state's gap by 0.25 eV. Unless it is said below, a deep level stays put while those edges move, so its depth changes by that edge's shift.", "It isn't clear whether one of its orbitals shifts with a band edge from r²SCAN to HSE06, which leaves its level (+4/+2) unsettled.", "At a charge of 0, it has 6 O at 1.96 Å, where Lu had 6 O at 2.22 Å. At a charge of −1, with three unpaired electrons and 90% of the atoms' spin on one Co, it has 6 O at 2.15 Å, where Lu had 6 O at 2.22 Å. At a charge of +1, with one unpaired electron and 73% of the atoms' spin on one Co, it has 6 O at 1.91 to 1.94 Å, where Lu had 6 O at 2.22 Å. At a charge of +2, with two unpaired electrons and 54% of the atoms' spin on one Co, it has 6 O at 1.90 Å, where Lu had 6 O at 2.22 Å. At a charge of −2, with two unpaired electrons and 90% of the atoms' spin on one Co, it has 6 O at 2.22 to 2.26 Å, where Lu had 6 O at 2.22 Å.", "These energies put the crystal 67 meV per atom above its competing phases of other formulas, so it is taken as level with them, which narrows the chemical potentials' range or fixes them.", "At a charge of +1 the defect can capture an electron from the conduction-band bottom, which frees 2.62 eV. The atoms then move, by 2.0 amu^½ Å in mass-weighted distance, and give 0.54 eV to phonons, so the emission peaks at 2.08 eV. Of that relaxation, 0.29 eV is the correction for the cell's size, mostly for the ions' polarisation beyond it. The motion and its forces are only those within the cell. By the forces that set off that motion, the phonons' mean energy is 50 meV, and so the Huang–Rhys factor is 11. That makes the band 0.39 eV wide at half its height in the cold, and 0.45 eV at 300 K. The two states' parabolas cross 2.0 eV up, which is the classical barrier to capture without light. Any error in HSE06's gap passes into these energies. Stiff modes rule the phonons' mean energy, so the Huang–Rhys factor is a lower bound. This isn't the light of a transition within Co's own d or f shells, which wasn't calculated. The electron is taken from its band's edge, though by this method it first traps itself in this crystal, by 0.48 eV, which would lower the zero-phonon line by as much. In our tests in GaN, this method's emission peaks were 0.15 to 0.9 eV too low.", "At a charge of +4 at least one starting structure didn't settle, or rearranged the whole cell, and is left out. Where Co has a partly filled d or f shell, its levels are less sure, since r²SCAN misplaces such a shell. At a charge of +4 a state with four unpaired electrons lay lowest in PBEsol, but had some of its charge in a band. So the one that was kept, with no unpaired electrons, may be an excited state, and that charge more stable than it seems. That near the conduction-band bottom, and at so high a charge, (−1/−2) may not lie in the gap at all, given the error of the correction for the cell's size.", "The energy at a charge of +4 turns on whether one of its orbitals shifts with a band edge from r²SCAN to HSE06, so neither that nor its levels are settled. Whether a charge more positive than +2 is stable isn't known, since that turns on an energy that this method can't give.", "These numbers aren't settled, and are only for information. With the Fermi level at the valence-band top, the formation energy came out at −2.62 eV at a charge of +4 and −1.59 eV at +3. Counted from the valence-band top, the runs put the level (+4/+2) at 0.49 eV.", "O₂ is taken as no richer than at 1000 K and 1 bar, and all else is at 0 K. With the Fermi level less than 1.13 eV above the valence-band top, or less than 2.02 eV below the conduction-band bottom, its energy is below zero, so it would form until it had pushed the Fermi level back. No growth is in equilibrium with so unstable a crystal. Its own atoms' chemical potentials are on average 0.07 eV higher than those that are used, and one element's may be many times that, which would shift the formation energies, but not the levels.", "By this method, the last hole at a charge of +2 is bound hardly more deeply, if at all, than one that traps itself in the perfect crystal, which gains 0.44 eV with its self-interaction avoided. So it may belong or pass to the host, and that charge may not be stable. By this method, the last electron at a charge of −2 is bound hardly more deeply, if at all, than one that traps itself in the perfect crystal, which gains 0.48 eV with its self-interaction avoided. So it may belong or pass to the host, and that charge may not be stable. An electron that might trap itself beside it wasn't sought. Only the nearest neighbours are listed, so longer bonds may be left out. In such a compound of Bi, HSE06's gap may be too wide as well as too narrow, and the levels' depths err with it. The edges' error also passes into the formation energies of charged states, and of those with a shallow or localised carrier.", "The remaining notes are on the crystal's structure and ground state.", "Without spin–orbit coupling, a wide gap in r²SCAN of an oxide of Bi is typically within about 10% of the measured edge of absorption."]}, "run_times": {"this_property": ["Our DFT code, r²SCAN single point (20 atoms, 54 k-points): 15 s on 4 vCPUs (AMD EPYC).", "Our DFT code, HSE06 single point with band energies (20 atoms, 54 k-points, bands at 1 k-point): 2.3 min on 16 vCPUs (AMD EPYC).", "Our DFT code, r²SCAN single point with band energies (20 atoms, 54 k-points, bands at 4 k-points): 6 s on 4 vCPUs (AMD EPYC 9R45).", "Our DFT code, r²SCAN DFPT Γ-point phonons, permittivity and Born charges with their ground state (20 atoms, 54 k-points, further k-points of its own for the field's response): 3.7 min on 4 vCPUs (Intel Xeon 6975P-C).", "pydefect, finite-size charge corrections, 43 runs: 2 to 3 s each on 4 vCPUs (AMD EPYC), summing to 94 s.", "Its runs, timed or not, include those on the perfect crystal, and any on an element, but not those behind its hull of competing phases."]}}